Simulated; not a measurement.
{"formula": "GdRh2Si2", "space_group": "I4/mmm", "property": "sound speeds, the Debye temperature, and rough estimates of the thermal conductivity", "method": {"name": "Christoffel's equation for sound, starting from the crystal as relaxed in vdW-DF-cx", "program": "VASP 6.6.1", "run_in": "vdW-DF-cx", "by_quantity": ["Debye temperature, longitudinal speed of sound, transverse speed of sound: vdW-DF-cx, from the elastic constants"], "in_general": "The elastic constants, from strained cells in the ground state's own method, give the speeds and the Debye temperature. Cahill's model gives the conductivity of a glass, and Slack's formula a rough one for the crystal, with no scattering calculated and the anharmonicity guessed from Poisson's ratio. In our test on 51 measured crystals, with r²SCAN's elastic constants, Slack's was typically off by a factor of 2.6, either way. The ground state's own program gives the stresses. Our own scripts fit the elastic constants to them, and apply the published formulas."}, "values": {"longitudinal_sound_speed_of_a_polycrystal_in_km/s": 5.82, "shear_sound_speed_of_a_polycrystal_in_km/s": 3.34, "Debye_mean_of_the_sound_speeds_in_km/s": 3.7, "highest_sound_speed_in_any_direction_in_km/s": 6.19, "lowest_sound_speed_in_any_direction_in_km/s": 2.9, "acoustic_impedance_of_a_polycrystal_in_MRayl": 49.8, "Debye_temperature_from_the_elastic_constants_in_K": 435, "least_lattice_thermal_conductivity_at_300_K_by_Cahill's_model_in_W/(m_K)": 0.95, "lattice_thermal_conductivity_at_300_K_by_Slack's_formula_in_W/(m_K)": null}, "structure": {"cell": {"a": 4.034, "c": 9.985}, "sites": [["Gd", "2a", 0, 0, 0], ["Rh", "4d", 0, 0.5, 0.25], ["Si", "4e", 0, 0, 0.3777]], "relaxed_in": "vdW-DF-cx", "starting_structure": "a calculated one from the Materials Project"}, "notes_on_the_results": {"notes": ["Sound, from the elastic constants by VASP's vdW-DF-cx: in a polycrystal 5.82 km/s lengthwise and 3.34 in shear, from a bulk modulus of 162 GPa, a shear modulus of 95.6 GPa and a density of 8.57 g/cm³. Its acoustic impedance is 49.8 MRayl.", "The three waves' speeds in km/s are 5.60, 3.93 and 3.39 along a; 5.60, 3.39 and 3.39 along c. Over all directions they range from 2.90 to 6.19.", "Debye temperature: 435 K, from a mean speed of 3.70 km/s, which is over the single crystal's directions and weights the slowest waves most.", "Cahill's model gives 0.95 W/(m K) at 300 K for the conductivity that its lattice would have as a glass, which is roughly the least that it could have.", "In vdW-DF-cx it is a metal, whose electrons carry and scatter heat, so Slack's estimate is left out."]}, "run_times": {"this_calculation": ["The learned potential PET-OMat, finite-difference Hessian to precondition DFT's relaxation, 5 runs (10 atoms): 10 to 14 s each on 4 vCPUs (AMD EPYC), summing to 59 s.", "VASP, vdW-DF-cx relaxation in a fixed cell for the elastic constants, 5 runs (10 atoms, 1,176 k-points, spin-polarised): from 8.5 min (1 step) to 83 min (3 steps) on 16 vCPUs, summing to 4.0 h.", "Together these used 65 vCPU-hours."]}}